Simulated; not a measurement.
{"material": "amorphous SiO₂/largely crystalline HfO₂ with an oxide layer of 75% Sn and 25% Y", "family": "dipole layers between amorphous silica and largely crystalline hafnia", "design": {"dopant": "Sn", "codopant": "Y", "share": 25}, "added_cations_1e14_per_cm2": {"Sn": 5.44, "Y": 1.81}, "method": "Learned potentials made this structure. NEP89 quenched the two films, and PET-MAD relaxed them, and then, with every mass set to 25 u, melted the middle of the stack at 5000 K, held it at 3200 K for 4.5 ps, cooled it to 1400 K in 9 ps and then to 100 K, and relaxed it. r²SCAN at 500 eV (PAW, Γ point, dipole correction) then relaxed it for up to 12 steps, towards 0.12 eV/Å. Atoms tagged 0 stayed where the potentials put them, and those tagged 2 moved as one body. The undoped stacks' and crystalline oxides' values were calculated beforehand in the DFT code, with the same PAW files. A threshold shift is the vacuum step of a blank, which is the same stack with a layer of HfO₂, less this stack's.", "check_against_measurements": "This method missed its check: for six elements, differences between mean shifts were 0.32 V off, where 0.25 was allowed and predicting no change gives 0.44. That supports a large change's direction, and not its size. The other quantities are unchecked. No measured shift was compared for Sn. Measured with Y alone, in other stacks: −0.14 V for 0.1 nm of its oxide, and −0.22 V for 0.7 nm (Zheng et al., IEEE Transactions on Electron Devices, 2022).", "limits": "There is no silicon channel, gate metal or fixed charge, and the layer was put at the interface by hand. The potentials have no explicit long-range electrostatics. PET-MAD's energies favour large dipoles more than r²SCAN's do, so it probably exaggerates differences between layers. The slab's free faces can set its gap. The melt's height is fixed by an assumed volume for each oxide, which the added thickness mostly repeats.", "note": "This is one small glass. Its step scatters from glass to glass by 0.6 to 1.2 V, depending on the layer, so only the mean of many is a prediction. A state's shares are as the DFT code divides it among the atoms, and another division would give other shares.", "zero_of_the_shifts": "The blank only adds HfO₂ to HfO₂, which should shift nothing, yet its vacuum step lies 0.26 ± 0.05 V from that of the stack with no layer, for an unknown cause. So the zero of these shifts is unsure by about that much, and those from the blank were mostly more negative than the measured ones. This layer's mean shift is negative from the blank and positive from the stack with no layer, so the calculation doesn't show which way it moves a threshold.", "threshold_shift_of_all_cells_V": {"mean": -0.056, "standard_error": 0.067, "cells": 123, "mean_from_the_stack_with_no_layer": 0.187}, "r2SCAN": {"vacuum_step_hafnia_less_silica_eV": -1.543, "slab_gap_eV": 3.367, "highest_filled_state_shares": {"Si": 0.0, "O": 0.96, "Hf": 0.04, "Sn": 0.0, "Y": 0.0}, "lowest_empty_state_shares": {"Si": 0.04, "O": 0.6, "Hf": 0.06, "Sn": 0.29, "Y": 0.01}, "threshold_shift_V": -0.54, "largest_force_left_eV_per_angstrom": 0.11, "dopants": {"Sn": {"effective_coordination_number": 5.03, "oxygen_bond_angstrom": 2.022, "share_of_its_oxygens_on_Si": 0.57, "share_of_its_oxygens_on_Hf": 0.39}, "Y": {"effective_coordination_number": 6.19, "oxygen_bond_angstrom": 2.287, "share_of_its_oxygens_on_Si": 0.38, "share_of_its_oxygens_on_Hf": 0.54}}, "Si_O_Si_bridges": 38, "oxygens_on_one_Si": 20, "O_O_bonds": 0}, "structure_from_the_learned_potentials": {"cell_angstrom": [10.5, 10.5, 29.0], "elements": "Si Si Si O O Si O Si O O O O O Si O Si O Si O O O Si O O Si O O O O O Si Si Si O Si Si O Si O O O O Si O Si O O O O O Si Si O O O Si Si O O O Si O O Si O O O O O O O O Hf O O O Hf O O O O O O O O O O O Hf Hf O O O O Hf O Hf Hf Hf Hf Hf O O O O Hf O Hf O Hf Hf O O O O Hf O O Hf O Hf Hf Hf O O Hf Hf O Hf Hf O O O O Hf O O O O O O O O O Sn O Y Sn Sn O O O O Sn O O O Sn O O O O O O Y Sn O", "tags": "10000010011110101010001000001111110011000001101000111111111011110110100012221221221222211111122111212121121212221121112221122111221221211122122111111111111111111111111", "positions_angstrom": [[4.673, 6.411, 11.82], [4.351, 6.326, 8.673], [2.448, 8.462, 7.824], [2.838, 4.144, 5.984], [7.627, 9.33, 5.126], [5.653, 1.527, 7.574], [4.86, 0.979, 8.856], [7.677, 0.293, 5.821], [6.146, 0.677, 6.254], [0.917, 7.118, 12.569], [4.628, 2.59, 11.987], [4.121, 6.316, 10.285], [2.174, 9.231, 13.017], [7.079, 5.138, 5.927], [7.004, 2.229, 16.187], [1.261, 4.443, 6.234], [2.652, 3.858, 9.953], [0.442, 7.311, 6.175], [6.592, 1.047, 13.127], [1.574, 8.473, 6.441], [0.241, 3.421, 5.433], [9.214, 2.897, 5.749], [6.827, 6.735, 15.096], [8.537, 1.519, 5.09], [8.112, 7.9, 5.757], [5.745, 7.101, 8.515], [7.882, 7.853, 7.377], [10.353, 6.924, 7.626], [0.258, 2.877, 10.028], [10.115, 9.309, 13.704], [0.268, 7.275, 9.197], [9.846, 1.753, 10.816], [8.58, 7.177, 11.006], [0.724, 6.015, 10.161], [7.291, 6.694, 8.367], [4.309, 4.074, 6.663], [8.478, 0.297, 14.959], [7.107, 6.117, 16.589], [3.362, 9.729, 8.172], [4.557, 2.524, 6.975], [8.149, 4.062, 5.365], [8.451, 0.153, 7.239], [8.473, 1.536, 8.107], [9.658, 8.02, 10.144], [5.066, 1.596, 13.176], [7.405, 5.312, 7.518], [1.454, 8.352, 9.1], [3.285, 7.091, 7.739], [7.002, 2.208, 8.177], [9.685, 7.836, 5.322], [3.851, 9.068, 13.249], [0.426, 5.789, 11.765], [7.777, 6.429, 9.843], [1.167, 8.085, 15.218], [7.863, 7.922, 12.209], [4.608, 9.127, 16.148], [3.276, 0.653, 8.983], [8.856, 1.236, 9.644], [0.215, 0.438, 11.226], [4.376, 4.826, 8.097], [0.857, 8.314, 13.623], [9.25, 5.809, 11.759], [4.159, 0.149, 13.018], [1.487, 3.247, 9.013], [0.984, 4.418, 7.854], [2.177, 1.801, 8.472], [3.033, 0.28, 10.518], [9.368, 2.627, 7.347], [6.184, 5.939, 12.07], [7.318, 6.586, 5.192], [1.026, 5.926, 5.596], [5.529, 4.662, 5.737], [9.88, 9.954, 19.258], [3.803, 6.425, 22.087], [6.29, 1.179, 23.846], [3.803, 9.925, 22.089], [3.759, 0.952, 18.403], [6.332, 6.426, 21.89], [1.085, 6.421, 21.911], [5.196, 4.776, 20.041], [6.289, 4.677, 23.844], [3.491, 1.172, 23.907], [9.373, 3.027, 15.172], [8.73, 8.173, 23.91], [1.045, 4.672, 23.867], [6.29, 8.182, 23.84], [9.06, 2.918, 22.095], [3.277, 9.786, 19.322], [6.136, 9.73, 19.827], [2.46, 8.574, 18.061], [2.817, 3.254, 16.133], [10.237, 4.752, 20.298], [5.839, 0.062, 18.024], [6.332, 9.932, 21.886], [2.342, 6.423, 23.49], [0.937, 0.969, 15.047], [0.944, 6.314, 19.833], [6.076, 3.018, 19.727], [10.177, 1.17, 22.39], [10.366, 10.12, 15.857], [7.583, 9.924, 23.474], [8.701, 5.631, 16.87], [1.087, 9.924, 21.909], [5.172, 1.18, 20.204], [2.19, 1.931, 18.894], [2.342, 2.921, 23.49], [4.051, 5.249, 17.266], [10.174, 4.67, 22.392], [5.265, 8.021, 20.153], [7.583, 6.423, 23.477], [2.342, 9.923, 23.491], [9.059, 9.921, 22.093], [2.859, 7.072, 19.367], [7.765, 3.05, 18.823], [6.334, 2.922, 21.887], [0.664, 2.966, 19.618], [0.939, 5.136, 15.638], [9.249, 6.584, 14.224], [7.582, 2.92, 23.476], [3.49, 8.173, 23.906], [4.921, 4.675, 22.371], [2.109, 4.733, 17.257], [4.807, 6.438, 18.874], [1.087, 2.917, 21.908], [3.805, 2.924, 22.091], [8.568, 3.523, 17.014], [4.929, 3.419, 16.206], [10.206, 1.191, 20.184], [4.92, 8.177, 22.368], [4.922, 1.175, 22.37], [10.496, 8.148, 20.092], [1.046, 8.174, 23.867], [8.729, 4.67, 23.908], [6.524, 6.842, 17.882], [10.176, 8.173, 22.392], [4.936, 2.65, 18.035], [7.121, 3.855, 13.754], [10.473, 3.43, 17.763], [1.046, 1.174, 23.867], [8.732, 1.169, 23.909], [6.581, 4.577, 16.563], [9.06, 6.422, 22.098], [3.489, 4.674, 23.905], [0.773, 9.645, 17.716], [1.939, 0.53, 12.064], [3.688, 5.442, 12.678], [1.034, 3.08, 14.644], [10.251, 6.719, 16.012], [7.642, 5.667, 13.397], [7.988, 9.491, 19.438], [6.154, 9.482, 15.705], [9.208, 2.332, 12.192], [3.537, 10.263, 16.699], [3.013, 3.785, 11.858], [1.08, 4.501, 12.441], [9.102, 8.393, 16.2], [4.035, 8.556, 14.74], [7.295, 0.35, 16.694], [0.981, 6.716, 17.721], [2.134, 2.265, 12.888], [4.257, 7.966, 17.249], [4.747, 2.235, 14.628], [1.999, 4.581, 19.25], [9.139, 0.442, 17.465], [7.988, 8.667, 14.25], [8.099, 2.124, 13.869], [4.474, 8.002, 12.252]]}, "structure_after_r2SCAN": {"cell_angstrom": [10.5, 10.5, 29.0], "elements": "Si Si Si O O Si O Si O O O O O Si O Si O Si O O O Si O O Si O O O O O Si Si Si O Si Si O Si O O O O Si O Si O O O O O Si Si O O O Si Si O O O Si O O Si O O O O O O O O Hf O O O Hf O O O O O O O O O O O Hf Hf O O O O Hf O Hf Hf Hf Hf Hf O O O O Hf O Hf O Hf Hf O O O O Hf O O Hf O Hf Hf Hf O O Hf Hf O Hf Hf O O O O Hf O O O O O O O O O Sn O Y Sn Sn O O O O Sn O O O Sn O O O O O O Y Sn O", "tags": "10000010011110101010001000001111110011000001101000111111111011110110100012221221221222211111122111212121121212221121112221122111221221211122122111111111111111111111111", "positions_angstrom": [[4.75, 6.48, 11.771], [4.351, 6.326, 8.673], [2.448, 8.462, 7.824], [2.838, 4.144, 5.984], [7.627, 9.33, 5.126], [5.653, 1.527, 7.574], [4.841, 0.981, 8.86], [7.677, 0.293, 5.821], [6.146, 0.677, 6.254], [1.079, 7.152, 12.424], [4.912, 2.745, 11.739], [4.127, 6.232, 10.279], [2.347, 9.292, 12.825], [7.079, 5.138, 5.927], [7.212, 2.361, 15.895], [1.261, 4.443, 6.234], [2.69, 3.889, 9.846], [0.442, 7.311, 6.175], [6.774, 1.168, 12.929], [1.574, 8.473, 6.441], [0.241, 3.421, 5.433], [9.214, 2.897, 5.749], [6.957, 6.868, 15.001], [8.537, 1.519, 5.09], [8.112, 7.9, 5.757], [5.745, 7.101, 8.515], [7.882, 7.853, 7.377], [10.353, 6.924, 7.626], [0.277, 2.946, 9.974], [10.266, 9.315, 13.475], [0.286, 7.3, 9.164], [9.848, 1.875, 10.779], [8.631, 7.207, 10.939], [0.743, 6.024, 10.079], [7.291, 6.694, 8.367], [4.309, 4.074, 6.663], [8.675, 0.424, 14.718], [7.299, 6.252, 16.48], [3.362, 9.729, 8.172], [4.557, 2.524, 6.975], [8.149, 4.062, 5.365], [8.451, 0.153, 7.239], [8.473, 1.536, 8.107], [9.688, 8.071, 10.101], [5.244, 1.71, 12.931], [7.405, 5.312, 7.518], [1.469, 8.368, 9.1], [3.285, 7.091, 7.739], [7.002, 2.208, 8.177], [9.685, 7.836, 5.322], [4.021, 9.202, 12.991], [0.503, 5.824, 11.68], [7.827, 6.422, 9.817], [1.366, 8.229, 15.03], [7.869, 7.926, 12.132], [4.815, 9.279, 15.858], [3.246, 0.654, 9.023], [8.879, 1.262, 9.637], [0.181, 0.606, 11.334], [4.376, 4.826, 8.097], [1.059, 8.378, 13.426], [9.325, 5.87, 11.716], [4.363, 0.267, 12.827], [1.509, 3.24, 8.963], [0.984, 4.418, 7.854], [2.171, 1.799, 8.423], [2.891, 0.418, 10.568], [9.368, 2.627, 7.347], [6.24, 5.961, 12.004], [7.318, 6.586, 5.192], [1.026, 5.926, 5.596], [5.529, 4.662, 5.737], [10.107, 10.177, 18.931], [3.97, 6.638, 21.77], [6.458, 1.391, 23.53], [3.971, 10.137, 21.772], [3.919, 1.129, 18.057], [6.5, 6.638, 21.573], [1.253, 6.634, 21.594], [5.352, 4.952, 19.749], [6.457, 4.889, 23.527], [3.658, 1.384, 23.59], [9.59, 3.107, 14.995], [8.898, 8.386, 23.593], [1.212, 4.884, 23.55], [6.458, 8.394, 23.523], [9.227, 3.131, 21.778], [3.362, 9.998, 18.975], [6.342, 9.937, 19.529], [2.63, 8.74, 17.711], [3.008, 3.42, 15.837], [10.41, 4.961, 19.982], [5.985, 0.234, 17.722], [6.5, 10.145, 21.569], [2.509, 6.635, 23.173], [1.148, 0.943, 14.302], [1.12, 6.526, 19.539], [6.223, 3.193, 19.402], [10.345, 1.382, 22.073], [10.552, 10.285, 15.516], [7.75, 10.136, 23.158], [8.904, 5.795, 16.714], [1.254, 10.136, 21.592], [5.322, 1.367, 19.879], [2.39, 2.187, 18.53], [2.509, 3.133, 23.173], [4.242, 5.436, 16.989], [10.342, 4.882, 22.076], [5.416, 8.265, 19.854], [7.75, 6.635, 23.16], [2.509, 10.135, 23.174], [9.227, 10.134, 21.776], [3.033, 7.285, 19.07], [7.948, 3.087, 18.572], [6.502, 3.134, 21.57], [0.882, 3.177, 19.359], [1.131, 5.317, 15.398], [9.357, 6.71, 14.098], [7.75, 3.132, 23.159], [3.658, 8.385, 23.589], [5.089, 4.887, 22.054], [2.318, 4.874, 16.994], [4.967, 6.631, 18.629], [1.254, 3.129, 21.591], [3.973, 3.136, 21.774], [8.773, 3.657, 16.814], [5.15, 3.624, 15.884], [10.416, 1.396, 19.876], [5.088, 8.389, 22.052], [5.09, 1.387, 22.053], [10.668, 8.369, 19.772], [1.213, 8.386, 23.55], [8.896, 4.882, 23.591], [6.736, 7.04, 17.738], [10.343, 8.385, 22.075], [5.122, 2.814, 17.692], [7.202, 4.05, 13.855], [10.686, 3.624, 17.508], [1.214, 1.387, 23.55], [8.9, 1.382, 23.592], [6.794, 4.709, 16.541], [9.228, 6.634, 21.781], [3.656, 4.886, 23.588], [0.983, 9.896, 17.37], [1.865, 0.719, 12.252], [3.788, 5.526, 12.686], [1.201, 3.318, 14.36], [10.42, 6.877, 15.81], [7.721, 5.822, 13.31], [8.192, 9.771, 19.07], [6.367, 9.65, 15.458], [9.213, 2.614, 12.082], [3.72, 10.42, 16.352], [3.271, 3.902, 11.668], [1.18, 4.554, 12.344], [9.343, 8.623, 15.995], [4.281, 8.653, 14.465], [7.508, 0.503, 16.482], [1.162, 6.917, 17.457], [2.489, 2.483, 12.784], [4.466, 8.143, 16.98], [4.94, 2.365, 14.383], [2.204, 4.797, 19.002], [9.381, 0.71, 17.155], [8.128, 8.81, 14.077], [8.18, 2.296, 13.76], [4.607, 8.102, 11.999]]}, "run_times": ["melt and quench of 2 cells with the learned potential PET-MAD, 64 runs (167 atoms): 2,192 to 5,399 s each on 4 vCPUs (AMD EPYC, Intel Xeon).", "r²SCAN relaxation, 127 runs (167 atoms): 117 to 1,279 s each on 16 vCPUs (AMD EPYC, Intel Xeon).", "HSE06 single point, 4 runs (167 atoms): 496 to 995 s each on 16 vCPUs (AMD EPYC, Intel Xeon)."]}